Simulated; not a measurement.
{"formula": "La2PtZn4Ge3", "space_group": "P-4m2", "property": "relaxed structure and formation energy", "method": {"name": "r²SCAN", "program": "dft", "known_error": "On alloys and other crystals with few anions or none in our tests, it missed measured formation enthalpies by 0.05 eV per atom and volumes by 1.5% on average. Its competing phases and elements may have used any of our builds. Put on one zero, their energies agreed within 0.13 meV per atom in nine of ten, but about one magnetic run in fifty ended in another state."}, "notes": ["A learned potential took the relaxation's first steps, and DFT finished it. No distortion of lower symmetry was looked for, except any that an order of spins or orbitals brings, so the crystal may be unstable against one.", "The values with spin–orbit coupling rest on a further run, with no atom moved. All the others leave it out.", "The hull is built from a list of measured and predicted phases of these elements, in the same method. Most of those were relaxed by a learned potential and then loosely by DFT, which in a few left the potential's cell as it was.", "In our tests the cohesive energies of 22 transition metals missed by 0.4 eV per atom on average, and a compound carries its elements' errors in proportion.", "The states at the Fermi level are averaged over about 0.1 eV.", "A label such as Zn1 counts that element's sites, in the structure's order.", "The formation energy is relative to double hcp La, fcc Pt, hcp Zn and diamond Ge.", "Our list of phases has no other structure of this formula, so none was compared."], "values": {"formation_energy_eV_per_atom": -0.63, "energy_above_hull_meV_per_atom": 59, "cohesive_energy_eV_per_atom": 3.74, "band_gap_eV": 0.0, "states_at_fermi_level_per_eV_per_atom": 0.35, "unenhanced_sommerfeld_coefficient_mJ_per_K2_per_mol_of_atoms": 0.84, "density_g_per_cm3": 8.15, "volume_Å3_per_atom": 19.41, "magnetic_order": "none", "formation_energy_with_spin_orbit_eV_per_atom": -0.625, "band_gap_with_spin_orbit_eV": 0.0, "states_at_fermi_level_with_spin_orbit_per_eV_per_atom": 0.34, "dimensions_of_bonding": 3, "is_polar": false, "nearest_neighbours_Å": {"Zn–Ge": 2.47, "Pt–Zn": 2.54, "La–Zn": 3.27}, "neighbours": {"La": "8 Zn (4 at 3.27 and 4 at 3.44 Å), 6 Ge (4 at 3.28 and 2 at 3.36 Å) and 2 Pt at 3.36 Å", "Pt": "4 Zn at 2.54 Å, 4 Ge at 3.03 Å and 4 La at 3.36 Å [distorted cuboctahedron]", "Zn1 and Zn2": "4 Ge at 2.58 Å, 4 Zn at 3.03 Å and 4 La at 3.44 Å", "Zn3": "3 Ge (1 at 2.47 and 2 at 2.54 Å), 2 Pt at 2.54 Å and 4 La at 3.27 Å", "Ge1": "4 Zn at 2.54 Å, 4 Pt at 3.03 Å and 4 La at 3.36 Å [distorted cuboctahedron]", "Ge2": "5 Zn (1 at 2.47 and 4 at 2.58 Å) and 4 La at 3.28 Å"}, "lowest_mixture_of_other_formulas": [{"formula": "La2Zn6Ge3", "space_group": "P-62m", "share_of_atoms": 0.367, "formation_energy_eV_per_atom": -0.513, "structure_is_from": "the Materials Project"}, {"formula": "La3Pt2Zn2Ge4", "space_group": "Immm", "share_of_atoms": 0.282, "formation_energy_eV_per_atom": -0.951, "structure_is_by_analogy": true}, {"formula": "LaPtZnGe2", "space_group": "P4/nmm", "share_of_atoms": 0.244, "formation_energy_eV_per_atom": -0.846, "structure_is_by_analogy": true}, {"formula": "LaZn13", "space_group": "Fm-3c", "share_of_atoms": 0.108, "formation_energy_eV_per_atom": -0.249, "structure_is_from": "the Materials Project"}], "energy_above_that_mixture_meV_per_atom": 59}, "structure": {"cell": {"a": 4.284, "c": 10.574}, "sites": [["La", "2g", 0, 0.5, 0.245], ["Pt", "1a", 0, 0, 0], ["Zn", "1c", 0.5, 0.5, 0.5], ["Zn", "1d", 0, 0, 0.5], ["Zn", "2g", 0, 0.5, 0.8707], ["Ge", "1b", 0.5, 0.5, 0], ["Ge", "2g", 0, 0.5, 0.6368]], "relaxed_in": "r²SCAN", "before_relaxation": {"source": "a calculated one from the Alexandria database", "space_group": "P-4m2", "cell": {"a": 4.296, "c": 10.715}, "sites": [["La", "2g", 0, 0.5, 0.2458], ["Pt", "1a", 0, 0, 0], ["Zn", "1c", 0.5, 0.5, 0.5], ["Zn", "1d", 0, 0, 0.5], ["Zn", "2g", 0, 0.5, 0.8692], ["Ge", "1b", 0.5, 0.5, 0], ["Ge", "2g", 0, 0.5, 0.6377]]}}, "notes_on_the_results": {"notes": ["No lower state came from starting with parallel or opposed spins."]}, "run_times": {"relaxation_and_ground_state": ["The learned potential PET-MAD, first guess at the structure, which DFT may not use (10 atoms): 11 s on 4 vCPUs (AMD EPYC).", "r²SCAN single point, 8 runs (10 atoms): from 11 s (192 k-points, light settings) to 27 s (192 k-points, spin-polarised, light settings) on 4 vCPUs, summing to 2.6 min.", "r²SCAN single point, 4 runs (20 atoms, spin-polarised, light settings): from 20 s (98 k-points) to 38 s (96 k-points) on 16 vCPUs (AMD EPYC), summing to 1.8 min.", "r²SCAN relaxation (10 atoms, 196 k-points, 6 steps): 29 s on 4 vCPUs (AMD EPYC).", "r²SCAN relaxation (10 atoms, 432 k-points, 5 steps): 18 s on 16 vCPUs (AMD EPYC).", "r²SCAN single point with band energies (10 atoms, 256 k-points, bands at 115 k-points): 14 s on 16 vCPUs (AMD EPYC).", "r²SCAN single point with density of states (10 atoms, 147 k-points, 1,176-point k-mesh for the density of states): 14 s on 16 vCPUs (AMD EPYC).", "r²SCAN+SOC single point with density of states (10 atoms, 147 k-points, 1,176-point k-mesh for the density of states): 40 s on 16 vCPUs (AMD EPYC).", "Together these used 65 vCPU-minutes."]}}